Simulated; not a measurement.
{"formula": "La3CuGeSe7", "space_group": "P6_3", "property": "point defect", "of": {"defect": "V on Cu's site"}, "method": {"name": "DD-RSH-CAM supercell at one k-point, with the atoms held where r²SCAN+rVV10 left them after a search in PBEsol, and corrected for its size", "program": "VASP 6.6.1, with our DFT code for the band gap and the permittivities, and pydefect 0.10.1 for the correction", "known_error": "Only four levels of V to Ni in semiconductors were checked, which were 0.5 eV from measured ones on average and up to 1.2."}, "notes": ["Charges from +4 to −4 were calculated, in a supercell of 48 atoms whose images lie 10.7 Å apart. There, at one mean-value k-point, away from Γ, VASP relaxed 48 defect structures with PBEsol, and then, with r²SCAN+rVV10, the best at each charge that the defect held. A relaxation stops, often at its first step in the second functional, once it is predicted to gain under 4 meV more in the first or 8 meV in the second, and that gain is counted. One that runs out of steps may have up to 50 meV left. The size correction (after Kumagai and Oba) uses a static permittivity of 15.0 to 16.9 by axis.", "Only the nearest neighbours are listed, so longer bonds may be left out.", "The remaining notes are on the crystal's structure and ground state.", "r²SCAN+rVV10 puts Cu's and Ag's filled d levels too high, so such a compound's gap is typically 0.6 to 1.1 eV too narrow, and can close."], "caution": "Some of these results are doubtful; see the notes after them.", "structure": {"cell": {"a": 10.718, "c": 6.154}, "sites": [["La", "6c", 0.1306, 0.3562, 0], ["Cu", "2a", 0, 0, 0.0274], ["Ge", "2b", "1/3", "2/3", 0.4147], ["Se", "2b", "1/3", "2/3", 0.7924], ["Se", "6c", 0.0926, 0.2524, 0.5165], ["Se", "6c", 0.1006, 0.5797, 0.2644]], "relaxed_in": "r²SCAN+rVV10", "starting_structure": "a measured one from the Crystallography Open Database"}, "values": {"host_band_gap_eV": 2.45, "stable_charges": null, "transition_levels": [{"charges": "+2/+1", "above_valence_band_eV": null, "below_conduction_band_eV": null}, {"charges": "+1/-3", "above_valence_band_eV": null, "below_conduction_band_eV": null}]}, "ground_state": {"method": "r²SCAN+rVV10", "program": "our DFT code", "energy_above_hull_meV_per_atom": 0, "magnetic_order": "none"}, "notes_on_the_results": {"notes": ["VASP then ran DD-RSH-CAM on seven of the defect's structures and on the perfect cell, with the atoms held. Those are the states that were stable in r²SCAN or might become so, with any other spin that lay lowest in PBEsol but that neither of the two could hold, and the hybrid hasn't tested any other charge. The valence-band top is the perfect cell's highest level, moved by r²SCAN's step from its k-point to the true top, and the gap of 2.4 eV is DD-RSH-CAM's by our DFT code. DD-RSH-CAM's share of exact exchange falls from 100% at short range to 12% at long range, which is the inverse of the crystal's electronic permittivity, and is half way between at 0.4 Å. In our tests DD-RSH-CAM gives Cu₂O its measured gap, but makes those of CuCl, CuBr and CuI 0.5 to 0.8 eV too wide.", "As the Fermi level rises through the gap, the defect's charge seems to go from +2 to +1, then −3. (+2/+1) isn't settled, and came out 0.65 eV above the valence-band top and 1.79 eV below the conduction-band bottom. (+1/−3) isn't settled: at a charge of 0, a further electron may well be held like the one before it, but this method can't show by how much. The charge of +1 may not be stable at all, since the state at a charge of −1 may lie lower. The charge of −3 may not be stable at all, since the state at a charge of 0 may lie lower.", "Counting from the valence-band top, the study from r²SCAN+rVV10's energies, in HSE06's gap of 2.1 eV, has (+2/+1) at 0.57 eV; (+1/−3) unsettled at 1.75 eV. That puts (+2/+1) 1.57 eV below HSE06's conduction-band bottom. Not all of that study's levels are settled.", "At a charge of +2, with two unpaired electrons and 94% of the atoms' spin on one V, it has 6 Se at 2.56 to 2.84 Å and 1 Cu at 2.57 Å, where Cu had 3 Se at 2.37 Å, and lies 1.3 Å off the site, and one Cu atom has moved 0.8 Å away from the defect's site. At a charge of +1, with three unpaired electrons and 97% of the atoms' spin on one V, it has 1 Cu at 2.59 Å and 6 Se at 2.64 to 2.87 Å, where Cu had 3 Se at 2.37 Å, and lies 1.3 Å off the site, and one Cu atom has moved 0.8 Å away from the defect's site. At a charge of −3, with three unpaired electrons and 97% of the atoms' spin on one V, it has 1 Cu at 2.61 Å and 6 Se at 2.64 to 2.81 Å, where Cu had 3 Se at 2.37 Å, and lies 1.4 Å off the site, and one Cu atom has moved 0.9 Å away from the defect's site.", "At a charge of +3, DD-RSH-CAM leaves a force of 0.8 eV/Å, net of any in the perfect cell, on an atom of a localised state that misses being stable by 0.10 eV, so that state might gain up to some tenths of an eV by relaxing.", "Where V has a partly filled d or f shell, its levels are less sure, since its structures and spins come from semilocal functionals, and a hybrid too can misplace such a shell. Much of the conduction-band bottom lies on La, whose 4f levels r²SCAN+rVV10 misplaces, so the defect's levels are less sure than usual.", "These further numbers aren't settled. Another state at a charge of 0 isn't counted, since some of the charge is in a band. If it is counted, then by DD-RSH-CAM's own states, at +3, +2, +1, 0, −2 and −3, (+1/−3) lies 0.29 eV below the conduction-band bottom, and the metastable (+1/0) lies 0.07 eV below the conduction-band bottom. The energy of so spread an electron depends on the cell. At its one k-point, the perfect crystal's lowest empty level lies 0.19 eV above the conduction-band bottom, and the electron gains up to 0.21 eV by exchange with itself."]}, "run_times": {"this_property": ["Our DFT code, r²SCAN DFPT permittivity and Born charges with their ground state (24 atoms, 45 k-points, further k-points of its own for the field's response): 56 s on 16 vCPUs (AMD EPYC).", "Our DFT code, RPA@r²SCAN dielectric matrix at one q-point with its ground state (24 atoms, 2 k-points, 2,554 empty bands, 100 eV screening cutoff): 6.0 min on 16 vCPUs (Intel Xeon).", "Our DFT code, DD-RSH-CAM single point (24 atoms, 36 k-points): 4.4 min on 32 vCPUs (AMD EPYC).", "Our DFT code, DD-RSH-CAM's screened stand-in single point with band energies (24 atoms, 36 k-points, bands at 4 k-points): 7.6 min on 32 vCPUs (AMD EPYC).", "Our DFT code, r²SCAN single point (24 atoms, 36 k-points): 44 s on 4 vCPUs (AMD EPYC).", "Our DFT code, r²SCAN single point (24 atoms, 96 k-points): 24 s on 16 vCPUs (AMD EPYC).", "Our DFT code, r²SCAN single point with band energies, 2 runs (24 atoms, 36 k-points): 26 s (bands at 18 k-points) and 40 s (bands at 38 k-points) on 16 vCPUs (AMD EPYC).", "Our DFT code, HSE06 single point with band energies (24 atoms, 36 k-points, bands at 4 k-points): 9.7 min on 32 vCPUs (AMD EPYC).", "Our DFT code, r²SCAN single point with band energies (24 atoms, 45 k-points, bands at 4 k-points): 46 s on 4 vCPUs (AMD EPYC).", "Our DFT code, r²SCAN DFPT Γ-point phonons, permittivity and Born charges with their ground state (24 atoms, 45 k-points, further k-points of its own for the field's response): 3.2 min on 16 vCPUs (AMD EPYC).", "pydefect, finite-size charge corrections, 56 runs: 2 to 3 s each on 4 vCPUs, summing to 1.9 min.", "Its runs, timed or not, include those on the perfect crystal, and the semilocal search for the defect's structures."]}}